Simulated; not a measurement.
{"formula": "Nb5W4Mo", "space_group": "P4/mmm", "property": "optical response and colour of a metal", "method": {"name": "r²SCAN", "program": "dft", "known_error": "In our tests on 21 metals, its reflectance near 633 nm missed the measured one by 4 percentage points in the median, but by 19 to 28 in copper, TiN and AuAl₂, and in an earlier test by 38 in VN."}, "notes": ["The spectrum is that of independent particles, without local fields or spin–orbit coupling. The free electrons' damping isn't calculated, but taken as 0.1 eV. The transitions between bands are smeared by 0.1 eV, and their lifetimes, which would smooth peaks and dips, are left out.", "A reflectance is a flat surface's at normal incidence, and the colour is that of its mirror reflection in daylight. They and ε are means over polarisations. The film is free-standing and has that mean ε, and the sunlight is AM1.5G. The sphere is far smaller than the wavelength, and a value for a range is a mean over photon energy.", "The lowest plasmon is taken as the first energy at which ε₁ rises through zero with an ε₂ under 2, or under 5 if that zero is sharp. The strongest peak of energy loss can lie far higher. Over 8 eV ε₁ often grazes zero, so the plasmon can be many eV wide, and another zero could have counted. Its energy hasn't been tested against measurement."], "structure": {"cell": {"a": 3.224, "c": 16.143}, "sites": [["Nb", "1a", 0, 0, 0], ["Nb", "2g", 0, 0, 0.2003], ["Nb", "2g", 0, 0, 0.4007], ["W", "2h", 0.5, 0.5, 0.1], ["W", "2h", 0.5, 0.5, 0.3002], ["Mo", "1d", 0.5, 0.5, 0.5]], "relaxed_in": "r²SCAN", "starting_structure": "a calculated one from the Alexandria database"}, "values": {"unscreened_plasma_energy_of_free_electrons_eV": 7.87, "least_unscreened_plasma_energy_over_polarisations_eV": 7.41, "polarisation_of_plasmon_and_onset": "none, as they are those of the mean ε", "lowest_plasmon_eV": 12.24, "interband_onset_eV": null, "reflectance_percent": {"450 nm": 54, "550 nm": 53, "633 nm": 58, "650 nm": 60}, "permittivity_at_633_nm": {"ε1": -4.4, "ε2": 19}, "interband_ε2": {"0.5 eV": 44, "0.75 eV": 29, "1 eV": 24, "1.25 eV": 24, "1.5 eV": 26, "2 eV": 18, "3 eV": 21, "5 eV": 23}, "plasmonic_quality_−ε1/ε2_at_633_nm": 0.24, "colour_CIELAB": {"L*": 78, "a*": 2, "b*": 0, "C*": 2}, "sunlight_absorbed_by_an_opaque_piece_percent": 33, "daylight_through_a_10_nm_film_percent": 22, "width_of_hyperbolic_range_eV": 0.0, "absorption_of_a_small_sphere_in_water_um2_per_um3": {"400 to 700 nm": 12, "700 to 1350 nm": 4.0}, "mean_interband_ε2_from_800_to_2500_nm": 28}, "ground_state": {"method": "r²SCAN", "program": "dft", "energy_above_hull_meV_per_atom": 23, "magnetic_order": "none"}, "notes_on_the_results": {"notes": ["The free electrons' plasma energy is 7.87 eV (8.1 across c and 7.4 along c). The mean ε₁ first rises through zero at 2.15 eV, but with an ε₂ of 19 that is too damped to count as a plasmon. The lowest zero that is sharp, or has little loss, is the plasmon at 12.24 eV.", "Up to 8 eV, the mean ε₂ of the transitions between bands has a local peak of 24 at 4.8 eV. It is already over 1 at 0.3 eV, the lowest energy that is looked at, so no onset is given. A clear window, in which it stays under 1 just above the plasmon, is looked for only where the plasmon lies under 5 eV.", "Between 0.5 and 5 eV, a small sphere of it in water absorbs with its most prominent peak at 3.84 eV, where its cross-section for each volume is 25 μm² per μm³ and ε is 1.4 + 15i. The sphere's plasmon needs ε₁ near −3.5 and a small ε₂.", "From 4.71 eV to 4.78 eV, ε₁ is negative for one polarisation and positive for another. But to count as hyperbolic it has to be larger in size than ε₂ in both, and no such range is 0.05 eV wide. Within that stretch it comes nearest at 4.75 eV, where ε is 0.91 + 24i across c and −1.0 + 24i along c."]}, "run_times": {"this_property": ["r²SCAN single point with independent-particle optics (10 atoms, 392 k-points, 171 bands, k·p interpolation between the k-points): 2.7 min on 4 vCPUs (AMD EPYC)."]}}